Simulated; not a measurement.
{"film": "amorphous sp²-bonded BN", "guest": "Mo", "method": "Plane-wave PAW DFT in our DFT code, at Γ, in fixed periodic cells with one added atom of the guest. Many starts were proposed by a learned potential, and r²SCAN found every structure here, with a cutoff of 330 eV, coarse grids and a held total spin. Energies are single points at those structures, with a free spin and the program's search for lower electronic states, in r²SCAN, r²SCAN+rVV10 and PBEsol at 570 eV, and in HSE06 and DD-PBE0 at 510 eV. (The cutoffs are smooth, and the program's warnings quote their upper ends, 10% higher.) Another method may prefer another site, spin or path than r²SCAN's. DD-PBE0 is PBE0 with 1/ε∞ of exact exchange, here 0.27. A full shell with a wide gap was tested for a magnetic state only in r²SCAN. There is no spin–orbit coupling, and no thermal or zero-point term. A cell's highest filled and lowest empty Kohn–Sham levels are given where they lie at the guest, shifted for its images, which can put them outside the gap.", "cells": "The film is modelled by 5 periodic cells, with no surface, which were chosen from 12 for a low energy and a wide gap. Each was built from chosen groups, with no dangling bond, by Wooten, Winer and Weaire's bond switching on our own rough springs, at a chosen 2.1 g/cm³, so its chemistry is assumed, and a deposited film has more defects. The learned potential PET-MAD-S 1.6 then relaxed each, with or without a brief anneal, and kept whichever of 20 or more local disturbances lowered it, and r²SCAN+rVV10 relaxed it to zero stress. This record uses 3 of them.", "check_against_measurements": "We found no measured energy of solution or charge level to check these against. Ten ions' bonds in silica, two silicate glasses and As₂Se₃ were a mean of 3.7% from those in X-ray absorption, and mostly too long, which missed our mark of 3%. The measured ions have compensating charges nearby, which these lack, and six are in a glass of another composition.", "known_errors": "Cells scatter by a median 0.14 eV, and in 10 trials another seed's first search moved the stablest energy by a mean of 0.15 eV (each about 6% of a typical one), and at worst by 0.65 eV. In cells four times as large, 9 energies at charge +1 moved by a mean of 0.02 eV (about 1%), 16 at +2 by 0.10 eV (2%), and 10 at higher charges by 0.25 eV (5%), and at worst by 0.53 eV. About a tenth of charged sites have a potential that is centred away from the guest, and can be further off. VASP's r²SCAN, at the same structures, differed from 21 energies of solution by a mean of 0.04 eV (1.5%). A search twice as hard found a site over 0.1 eV lower for 16 of 81 charges, and ended that much higher for 3. Real films have rarer and deeper sites, and other defects, than a few small cells do, and their density may differ.", "film_alone": {"atoms_in_a_cell": {"B": 66, "N": 66}, "density_g_per_cm3": 2.14, "r²SCAN_permittivity_at_Γ_as_a_median_of_three_cells": {"static": 5.74, "optical": 3.69}, "gap_at_Γ_eV": {"r²SCAN": 2.53, "r²SCAN+rVV10": 2.5, "PBEsol": 1.99, "HSE06": 3.39, "DD-PBE0": 4.33}, "flaws_summed_over_these_cells": {"B with 4 bonds": 2}}, "definitions": "An energy of solution is that of moving one atom from its own crystal (bcc Mo, relaxed in each semilocal method on a dense mesh), or from the vacuum, to the lowest site found in a cell. Any electrons go to or from the middle of that method's gap. A real contact sets another Fermi level, and each eV higher adds the charge × 1 eV, so a negative energy needn't mean that the metal dissolves. A charge is the whole cell's, and needn't be the guest's oxidation state. Its images are corrected by Kumagai and Oba's scheme. Charges from 0 to +3 were tried. A learned potential relaxed over 100 starts in a cell, in its voids and its bonds, and at each charge r²SCAN relaxed the lowest few and some others. In cell 2 r²SCAN also started from low sites found there for Cr. The guest replaces no atom, so a slow reaction with the film could end lower. A charge has values only if r²SCAN leaves no loose electron, hole or spin in the film in at least half of the cells, though the film's own bonds may take up or give a pair of electrons. A level under 0 or over the gap lies in a band. Two of the film's atoms count as bonded up to 0.33 Å over their covalent radii's sum, unless both are Si, Ge, B or P and they share two or more N, O or C neighbours. A bond is listed as broken or made only if their distance also changes by over 0.5 Å, and a metal's contacts with metals, Si or Ge aren't listed.", "stablest_charge_at_mid-gap": {"r²SCAN": "0", "r²SCAN+rVV10": "0", "PBEsol": "0", "HSE06": "0"}, "its_mean_energy_of_solution_eV": {"from_the_free_atom": {"r²SCAN": -3.86, "r²SCAN+rVV10": -4.31, "PBEsol": -5.69, "HSE06": -3.63, "DD-PBE0": -3.54}}, "references'_moments_μB": {"the_free_atom": 6.0}, "mean_charge_levels_over_the_valence_edge_eV": {"r²SCAN": {"+3/+2": -0.69, "+2/0": 0.9}, "r²SCAN+rVV10": {"+3/+2": -0.69, "+2/0": 0.89}, "PBEsol": {"+3/+2": -0.73}, "HSE06": {"+3/+2": -0.2, "+2/0": 1.6}, "DD-PBE0": {"+3/+2": 0.26, "+2/0": 2.1}}, "methods_agree_on": {"the_stablest_charge": true, "the_sign_from_its_crystal": true, "the_sign_from_the_free_atom": true}, "by_charge": {"0": {"mean_from_the_free_atom_eV": {"r²SCAN": -3.86, "r²SCAN+rVV10": -4.31, "PBEsol": -5.69, "HSE06": -3.63, "DD-PBE0": -3.54}, "r²SCAN_lowest_sites": {"cell 1": {"film's_bonds_changed": {"broken": {"B–N": 5}, "made": {"B–N": 5}}, "neighbours_Å": "B 2.06, B 2.07, N 2.10, N 2.21, N 2.28, N 2.31, N 2.66, B 2.80", "guest's_Bader_charge_e": 1.26, "cell's_moment_μB": 0, "highest_filled_level": {"over_the_film's_valence_edge_eV": 0.2, "share_on_the_guest": 0.36}, "lowest_empty_level": {"over_the_film's_valence_edge_eV": 2.3, "share_on_the_guest": 0.59}, "atoms_within_3.6_Å_of_the_guest_xyz": "B -2.02 -0.25 0.30; B -0.75 -1.68 0.94; N 0.77 1.02 1.66; N -1.90 0.48 -1.02; N 0.25 -2.27 -0.03; N 0.02 2.08 -1.01; B -1.46 1.91 -1.04; N 0.11 -1.27 -2.33; B 0.24 0.03 2.68; B 1.46 -0.68 -2.29; B -0.06 -2.50 -1.46; N 1.83 0.73 -2.33; B 1.07 1.94 -2.11; B 1.24 2.48 1.69; N 0.68 -1.42 2.94; N -3.27 -0.77 0.79; N -1.30 -2.45 2.07; B 0.13 3.46 -0.39; B -2.76 -0.05 -2.13"}, "cell 2": {"from_its_crystal_eV": 2.89, "film's_bonds_changed": {"broken": {"B–N": 3}, "made": {"B–N": 3}}, "neighbours_Å": "B 2.07, N 2.15, N 2.17, N 2.22, N 2.22, B 2.30, B 2.39", "guest's_Bader_charge_e": 1.33, "cell's_moment_μB": 0, "highest_filled_level": {"over_the_film's_valence_edge_eV": 0.94, "share_on_the_guest": 0.6}, "lowest_empty_level": {"over_the_film's_valence_edge_eV": 2.18, "share_on_the_guest": 0.43}}, "cell 3": {"from_its_crystal_eV": 1.63, "film's_bonds_changed": {"broken": {"B–N": 8}, "made": {"B–N": 10}}, "neighbours_Å": "N 1.96, N 2.15, B 2.19, N 2.20, B 2.23, N 2.24, B 2.35", "guest's_Bader_charge_e": 1.31, "cell's_moment_μB": 0, "highest_filled_level": {"share_on_the_guest": 0.42}, "lowest_empty_level": {"over_the_film's_valence_edge_eV": 2.24, "share_on_the_guest": 0.43}}}}, "+1": {"mean_from_its_crystal_eV": {"r²SCAN+rVV10": 2.17, "PBEsol": 1.81}, "mean_from_the_free_atom_eV": {"r²SCAN": -3.36, "r²SCAN+rVV10": -3.82, "PBEsol": -5.3, "HSE06": -3.48, "DD-PBE0": -3.43}, "r²SCAN_lowest_sites": {"cell 1": {"from_its_crystal_eV": 1.55, "charge_correction_in_that_eV": 0.28, "film's_bonds_changed": {"broken": {"B–N": 5}, "made": {"B–N": 10}}, "neighbours_Å": "B 2.02, N 2.07, N 2.15, N 2.19, N 2.39", "guest's_Bader_charge_e": 1.44, "cell's_moment_μB": 1.0, "guest's_Hirshfeld_moment_μB": 0.93, "highest_filled_level": {"over_the_film's_valence_edge_eV": 0.23, "share_on_the_guest": 0.39}, "lowest_empty_level": {"over_the_film's_valence_edge_eV": 1.48}, "atoms_within_3.6_Å_of_the_guest_xyz": "B -1.49 -0.24 1.35; N -1.56 0.99 -0.93; N 0.32 -2.13 0.06; N 0.17 -0.90 -1.98; N -0.54 0.52 2.18; B -0.89 -2.04 0.88; N 0.57 2.20 -0.72; B -1.00 2.28 -0.86; B 1.63 -0.71 -1.96; B 0.57 -2.40 -1.47; B 1.39 1.94 -1.98; B -0.55 -0.35 -3.09; N -2.91 -0.30 1.24; B -2.53 0.45 -1.86; B 0.26 -0.05 3.24; N 2.07 -2.02 -1.71; N 2.13 0.62 -2.54; B 1.33 -3.09 0.56; N -0.92 -2.55 2.30"}, "cell 2": {"from_its_crystal_eV": 2.48, "charge_correction_in_that_eV": 0.21, "film's_bonds_changed": {"broken": {"B–N": 2}, "made": {"B–N": 2}}, "neighbours_Å": "N 2.10, N 2.13, B 2.18, B 2.19, N 2.21, N 2.22", "guest's_Bader_charge_e": 1.19, "cell's_moment_μB": 1.0, "guest's_Hirshfeld_moment_μB": 0.93, "highest_filled_level": {"over_the_film's_valence_edge_eV": 0.77, "share_on_the_guest": 0.47}, "atoms_within_3.6_Å_of_the_guest_xyz": "N -1.52 1.04 -1.01; N 0.26 -2.11 0.22; B -1.34 -0.29 -1.69; B -1.90 1.02 0.43; N -0.40 -0.03 2.17; N 1.75 -0.58 1.23; N -0.08 -0.57 -2.49; B 1.04 -0.12 2.39; B 1.26 -2.04 1.16; N -1.35 2.14 1.38; B -0.66 1.46 2.41; B 0.19 -1.99 -2.20; B -1.36 2.35 -1.59; B -0.39 -3.20 -0.41; N -3.12 0.40 1.02; B -1.05 -1.13 2.92; N -0.12 3.08 -1.41; N -2.54 -1.08 -2.02; N -0.91 -2.89 -1.75; B 3.17 -0.70 1.37"}, "cell 3": {"charge_correction_in_that_eV": 0.33, "film's_bonds_changed": {"broken": {"B–N": 3}, "made": {"B–N": 4}}, "guest's_Bader_charge_e": 1.27, "cell's_moment_μB": 1.0, "guest's_Hirshfeld_moment_μB": 0.78, "highest_filled_level": {"over_the_film's_valence_edge_eV": -0.12, "share_on_the_guest": 0.36}, "lowest_empty_level": {"over_the_film's_valence_edge_eV": 1.2, "share_on_the_guest": 0.45}}}}, "+2": {"mean_from_its_crystal_eV": {"r²SCAN": 2.49, "r²SCAN+rVV10": 2.39, "PBEsol": 2.28}, "mean_from_the_free_atom_eV": {"r²SCAN": -3.13, "r²SCAN+rVV10": -3.59, "PBEsol": -4.84, "HSE06": -3.43, "DD-PBE0": -3.41}, "r²SCAN_lowest_sites": {"cell 1": {"from_its_crystal_eV": 2.56, "charge_correction_in_that_eV": 1.09, "film's_bonds_changed": {"broken": {"B–N": 5}, "made": {"B–N": 10}}, "neighbours_Å": "N 2.01, B 2.13, N 2.15, N 2.15, N 2.31, N 2.38", "guest's_Bader_charge_e": 1.64, "cell's_moment_μB": 2.0, "guest's_Hirshfeld_moment_μB": 1.55, "lowest_empty_level": {"over_the_film's_valence_edge_eV": 0.19, "share_on_the_guest": 0.42}, "atoms_within_3.6_Å_of_the_guest_xyz": "N -1.58 0.94 -0.82; B -1.55 -0.24 1.45; N 0.24 -2.13 0.08; N 0.16 -0.87 -1.96; N -0.58 0.56 2.17; N 0.53 2.20 -0.71; B -0.96 -2.11 0.88; B -1.03 2.27 -0.80; B 1.63 -0.71 -2.01; B 0.53 -2.40 -1.46; B 1.36 1.95 -1.97; B -0.56 -0.31 -3.07; B -2.56 0.45 -1.81; N -2.95 -0.32 1.30; B 0.24 -0.02 3.25; N 2.04 -2.00 -1.68; N 2.12 0.62 -2.53; B 1.28 -3.08 0.59; N -0.97 -2.49 2.32; N -1.97 -0.15 -2.98"}, "cell 2": {"from_its_crystal_eV": 2.77, "charge_correction_in_that_eV": 0.91, "film's_bonds_changed": {"broken": {"B–N": 2}, "made": {"B–N": 2}}, "neighbours_Å": "N 2.05, N 2.23, N 2.46, N 2.70", "guest's_Bader_charge_e": 1.3, "cell's_moment_μB": 4.0, "guest's_Hirshfeld_moment_μB": 3.33, "highest_filled_level": {"over_the_film's_valence_edge_eV": -0.63, "share_on_the_guest": 0.57}, "lowest_empty_level": {"over_the_film's_valence_edge_eV": 1.3, "share_on_the_guest": 0.49}}, "cell 3": {"from_its_crystal_eV": 2.12, "charge_correction_in_that_eV": 1.03, "film's_bonds_changed": {"broken": {"B–N": 2}, "made": {"B–N": 3}}, "guest's_Bader_charge_e": 1.47, "cell's_moment_μB": 0, "highest_filled_level": {"over_the_film's_valence_edge_eV": -0.59, "share_on_the_guest": 0.43}, "lowest_empty_level": {"over_the_film's_valence_edge_eV": 0.79, "share_on_the_guest": 0.35}}}}, "+3": {"mean_from_its_crystal_eV": {"r²SCAN": 4.44, "r²SCAN+rVV10": 4.34, "PBEsol": 4.01}, "mean_from_the_free_atom_eV": {"r²SCAN": -1.18, "r²SCAN+rVV10": -1.65, "PBEsol": -3.11, "HSE06": -1.53, "DD-PBE0": -1.5}, "r²SCAN_lowest_sites": {"cell 1": {"from_its_crystal_eV": 5.03, "charge_correction_in_that_eV": 2.37, "film's_bonds_changed": {"broken": {"B–N": 5}, "made": {"B–N": 10}}, "neighbours_Å": "N 1.92, N 2.12, N 2.15, B 2.15, N 2.30, N 2.38", "guest's_Bader_charge_e": 1.72, "cell's_moment_μB": 1.0, "guest's_Hirshfeld_moment_μB": 1.05, "lowest_empty_level": {"over_the_film's_valence_edge_eV": -1.52, "share_on_the_guest": 0.39}}, "cell 2": {"from_its_crystal_eV": 4.46, "charge_correction_in_that_eV": 2.2, "film's_bonds_changed": {"broken": {"B–N": 2}, "made": {"B–N": 2}}, "neighbours_Å": "N 2.00, N 2.19, N 2.23, N 2.31", "guest's_Bader_charge_e": 1.63, "cell's_moment_μB": 3.0, "guest's_Hirshfeld_moment_μB": 2.56, "highest_filled_level": {"over_the_film's_valence_edge_eV": -1.89, "share_on_the_guest": 0.33}, "lowest_empty_level": {"over_the_film's_valence_edge_eV": -0.49, "share_on_the_guest": 0.55}, "atoms_within_3.6_Å_of_the_guest_xyz": "N -0.80 -1.72 0.63; N 1.37 -1.72 -0.02; N -0.58 0.86 1.98; N 0.51 0.04 -2.26; B 0.39 -2.42 0.87; B -0.34 -1.21 -2.51; B 1.51 -2.00 -1.48; B -1.70 1.80 1.56; B 2.03 0.03 -2.27; B -0.14 1.26 -2.84; B 2.66 -1.50 0.62; B 0.51 1.09 3.00; B -2.00 -2.34 1.03; B -0.98 -0.11 3.11; N -1.53 1.34 -2.58; N 3.06 -0.31 1.22; N 0.35 -2.44 -2.24; B -2.88 -0.35 1.85; B -2.37 0.15 -2.56; N -2.96 1.08 1.49; B 3.34 0.98 0.57; N -1.71 -1.10 -2.90; N 2.66 -1.25 -2.00"}, "cell 3": {"from_its_crystal_eV": 3.83, "charge_correction_in_that_eV": 2.37, "film's_bonds_changed": {"broken": {"B–N": 2}, "made": {"B–N": 3}}, "neighbours_Å": "N 1.92, N 1.96, N 2.12, N 2.16, N 2.17, B 2.27, B 2.37", "guest's_Bader_charge_e": 1.66, "cell's_moment_μB": 1.0, "guest's_Hirshfeld_moment_μB": 0.67, "highest_filled_level": {"share_on_the_guest": 0.4}, "lowest_empty_level": {"share_on_the_guest": 0.47}}}}}, "doubts": ["Some of these results are doubtful; see the notes after them."], "notes_on_the_results": {"doubts": ["No lower charge than the stablest was tried.", "At charge 0 in cell 1, a site that was lower only by the film's own settling was passed over.", "At charge 0 in cell 2, the film ends 2.75 eV lower in r²SCAN once the guest is taken out again, and that gain isn't counted.", "At charge 0 in cell 3, a site that was lower only by the film's own settling was passed over.", "At charge 0 in cell 3, the film ends 4.99 eV lower in r²SCAN once the guest is taken out again, and that gain isn't counted.", "At charge 0, the cells' sites rank quite differently in HSE06 and DD-PBE0 than in r²SCAN, so the mean there is probably too high, and its levels unsure.", "At charge +1 in cell 1, the film ends 1.26 eV lower in r²SCAN once the guest is taken out again, and that gain isn't counted.", "At charge +1 in cell 2, a site that was lower only by the film's own settling was passed over.", "At charge +1 in cell 2, the film ends 1.90 eV lower in r²SCAN once the guest is taken out again, and that gain isn't counted.", "At charge +1 in cell 3, a site that was lower only by the film's own settling was passed over.", "At charge +1 in cell 3, the film ends 1.66 eV lower in r²SCAN once the guest is taken out again, and that gain isn't counted.", "At charge +1, the cells' sites rank quite differently in PBEsol than in r²SCAN, so the mean there is probably too high, and its levels unsure.", "At charge +2 in cell 1, the film ends 1.26 eV lower in r²SCAN once the guest is taken out again, and that gain isn't counted.", "At charge +2 in cell 2, the film ends 2.57 eV lower in r²SCAN once the guest is taken out again, and that gain isn't counted.", "At charge +2 in cell 3, a site that was lower only by the film's own settling was passed over.", "At charge +2, the cells' sites rank quite differently in PBEsol than in r²SCAN, so the mean there is probably too high, and its levels unsure.", "At charge +3 in cell 1, the guest binds to or undoes a flaw of the cell's own (B with 4 bonds), which may hold some of the charge, and may be rarer in a real film.", "At charge +3 in cell 1, the film ends 1.26 eV lower in r²SCAN once the guest is taken out again, and that gain isn't counted.", "At charge +3 in cell 2, the film ends 2.57 eV lower in r²SCAN once the guest is taken out again, and that gain isn't counted.", "At charge +3 in cell 3, a site that was lower only by the film's own settling was passed over.", "At charge +3, the cells' sites rank quite differently in PBEsol than in r²SCAN, so the mean there is probably too high, and its levels unsure."]}, "run_times": ["the guest's starting places, by geometry alone, 3 runs: 17 to 19 s each on 4 vCPUs (AMD EPYC).", "relaxations with a learned potential, and not DFT, 24 runs (133 atoms): 4 to 32 s each on one shared H100.", "relaxations at each charge, in r²SCAN at the searches' cutoff, in our DFT code, 3 runs (133 atoms): 4,038 to 12,187 s each on 16 vCPUs (Intel Xeon).", "relaxations at each charge, in r²SCAN at the searches' cutoff, in our DFT code, 8 runs (133 atoms): 622 to 12,353 s each on 4 vCPUs (AMD EPYC 9755, Intel Xeon).", "single points in r²SCAN, then r²SCAN+rVV10, then PBEsol, with the search for lower states, in our DFT code, 15 runs (132 to 133 atoms): 33 to 563 s each on 8 vCPUs (AMD EPYC, AMD EPYC 9755, Intel Xeon).", "single points in HSE06, then DD-PBE0, with the search for lower states, in our DFT code, 3 runs (132 atoms): 12 to 15 s each on one H200.", "relaxations of the film with the guest taken out, in r²SCAN at the searches' cutoff, in our DFT code, 18 runs (132 atoms): 90 to 2,639 s each on 4 vCPUs (AMD EPYC, AMD EPYC 9755, Intel Xeon).", "single points in r²SCAN, with the search for lower states, in our DFT code, 18 runs (132 atoms): 35 to 455 s each on 8 vCPUs (AMD EPYC, AMD EPYC 9755).", "single points in HSE06, then DD-PBE0, with the search for lower states, in our DFT code, 12 runs (133 atoms): 23 to 61 s each on one H100.", "the free atom in r²SCAN, in our DFT code (1 atoms): 24 s on 8 vCPUs (AMD EPYC).", "the free atom in r²SCAN+rVV10, in our DFT code (1 atoms): 32 s on 8 vCPUs (AMD EPYC).", "the free atom in PBEsol, in our DFT code (1 atoms): 15 s on 8 vCPUs (AMD EPYC).", "the free atom in HSE06, in our DFT code (1 atoms): 23 s on 8 vCPUs (AMD EPYC).", "the free atom in DD-PBE0, in our DFT code (1 atoms): 92 s on 8 vCPUs (Intel Xeon).", "the guest's own crystal, relaxed in r²SCAN, in our DFT code (1 atoms): 11 s on 8 vCPUs (AMD EPYC).", "the guest's own crystal, relaxed in r²SCAN+rVV10, in our DFT code (1 atoms): 14 s on 8 vCPUs (AMD EPYC).", "the guest's own crystal, relaxed in PBEsol, in our DFT code (1 atoms): 8 s on 8 vCPUs (AMD EPYC)."]}